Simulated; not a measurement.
{"series": "Permittivity and gap: perovskite AInO₃, stress-free", "what_changes": "A", "about": "These values are gathered from the members' own records, and the series may have further members that aren't given here. A pair of members is compared in the methods that have both. The methods disagree on it if two put it in opposite orders, each by more than any stated margin, and it's otherwise too close to tell if one is within that margin. Signs are counted likewise. A percentage is null where the mean size is within the margin. Agreement between methods doesn't show that they're right.", "quantities": [{"quantity": "1000 over the mean static permittivity", "methods_and_checks": ["DFT in VASP at 0 K, in small ordered cells, from structures that the learned potential PET-MAD proposed. Each functional has its own relaxations. A ferroelectric cell's permittivity is that of one frozen domain. So a dopant or strain that makes it more polar can lower it here, and yet raise it at room temperature, by bringing the Curie point nearer. No such permittivity has a check against measurements. Of the checks against measurements that bear on such cells, r²SCAN+rVV10 passed 2 and missed none, as the members' records say."], "members": [{"member": "La", "r²SCAN+rVV10": 40.9, "PBEsol": 38.0, "LDA": 40.5}, {"member": "Nd", "r²SCAN+rVV10": 47.8, "PBEsol": 44.8, "LDA": 47.9}], "agreement": {"margin": 0.5, "all methods": {"on_each_member's_sign": {"agree": 2, "disagree": 0}, "on_each_pair's_order": {"agree": 1, "disagree": 0}}, "PBEsol against r²SCAN+rVV10": {"on_each_member's_sign": {"agree": 2, "disagree": 0}, "on_each_pair's_order": {"agree": 1, "disagree": 0}, "mean_difference": -2.95, "mean_absolute_difference_as_percent_of_the_mean_size": 6.7, "mean_absolute_difference_in_changes_between_members_as_percent_of_their_mean_size": 1.4}, "LDA against r²SCAN+rVV10": {"on_each_member's_sign": {"agree": 2, "disagree": 0}, "on_each_pair's_order": {"agree": 1, "disagree": 0}, "mean_difference": -0.15, "mean_absolute_difference_as_percent_of_the_mean_size": 0.6, "mean_absolute_difference_in_changes_between_members_as_percent_of_their_mean_size": 7.2}}}, {"quantity": "the permittivity between fields of ±1 MV/cm along the most polarisable axis", "methods_and_checks": ["DFT in VASP at 0 K, in small ordered cells, from structures that the learned potential PET-MAD proposed. Each functional has its own relaxations. For such cells it has no check against measurements."], "members": [{"member": "La", "r²SCAN+rVV10": 27.5, "PBEsol": 31.2, "LDA": 28.4}, {"member": "Nd", "r²SCAN+rVV10": 23.5, "PBEsol": 26.2, "LDA": 23.8}], "agreement": {"margin": 0.8, "all methods": {"on_each_member's_sign": {"agree": 2, "disagree": 0}, "on_each_pair's_order": {"agree": 1, "disagree": 0}}, "PBEsol against r²SCAN+rVV10": {"on_each_member's_sign": {"agree": 2, "disagree": 0}, "on_each_pair's_order": {"agree": 1, "disagree": 0}, "mean_difference": 3.2, "mean_absolute_difference_as_percent_of_the_mean_size": 12.5, "mean_absolute_difference_in_changes_between_members_as_percent_of_their_mean_size": 25.0}, "LDA against r²SCAN+rVV10": {"on_each_member's_sign": {"agree": 2, "disagree": 0}, "on_each_pair's_order": {"agree": 1, "disagree": 0}, "mean_difference": 0.6, "mean_absolute_difference_as_percent_of_the_mean_size": 2.4, "mean_absolute_difference_in_changes_between_members_as_percent_of_their_mean_size": 15.0}}}, {"quantity": "the gap, in eV", "methods_and_checks": ["DFT in VASP at 0 K, in small ordered cells, from structures that the learned potential PET-MAD proposed. Each functional has its own relaxations, but for the hybrids and any G₀W₀, which are on the r²SCAN+rVV10 structures. Of the checks against measurements that bear on such cells, HSE06 passed 1 and missed none, as the members' records say."], "members": [{"member": "La", "r²SCAN+rVV10": 3.53, "PBEsol": 2.89, "LDA": 3.05, "HSE06": 4.4, "dielectric-dependent hybrid": 4.71}, {"member": "Nd", "r²SCAN+rVV10": 3.43, "PBEsol": 2.77, "LDA": 2.95, "HSE06": 4.33, "dielectric-dependent hybrid": 4.67}], "agreement": {"margin": 0.02, "all methods": {"on_each_member's_sign": {"agree": 2, "disagree": 0}, "on_each_pair's_order": {"agree": 1, "disagree": 0}}, "PBEsol against r²SCAN+rVV10": {"on_each_member's_sign": {"agree": 2, "disagree": 0}, "on_each_pair's_order": {"agree": 1, "disagree": 0}, "mean_difference": -0.65, "mean_absolute_difference_as_percent_of_the_mean_size": 18.7, "mean_absolute_difference_in_changes_between_members_as_percent_of_their_mean_size": 20.0}, "LDA against r²SCAN+rVV10": {"on_each_member's_sign": {"agree": 2, "disagree": 0}, "on_each_pair's_order": {"agree": 1, "disagree": 0}, "mean_difference": -0.48, "mean_absolute_difference_as_percent_of_the_mean_size": 13.8, "mean_absolute_difference_in_changes_between_members_as_percent_of_their_mean_size": 0.0}, "HSE06 against r²SCAN+rVV10": {"on_each_member's_sign": {"agree": 2, "disagree": 0}, "on_each_pair's_order": {"agree": 1, "disagree": 0}, "mean_difference": 0.885, "mean_absolute_difference_as_percent_of_the_mean_size": 25.4, "mean_absolute_difference_in_changes_between_members_as_percent_of_their_mean_size": 30.0}, "dielectric-dependent hybrid against r²SCAN+rVV10": {"on_each_member's_sign": {"agree": 2, "disagree": 0}, "on_each_pair's_order": {"agree": 1, "disagree": 0}, "mean_difference": 1.21, "mean_absolute_difference_as_percent_of_the_mean_size": 34.8, "mean_absolute_difference_in_changes_between_members_as_percent_of_their_mean_size": 60.0}}}]}